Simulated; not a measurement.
{"formula": "Mn2Ga5", "space_group": "P4/mbm", "property": "lattice thermal conductivity", "of": {"temperature_K": 300}, "method": {"name": "the phonons' Boltzmann equation with three-phonon, four-phonon and isotope scattering but none by electrons or spins, and wave-like tunnelling between branches, on forces from r²SCAN", "program": "The DFT code, phono3py 4.13 and FourPhonon 1.3, with our own scripts for the force constants", "known_error": "In our test on six metals, against the lattice's part in published calculations that have the electrons' scattering, three came within 15% and three were about 2 to 4 times too high, and four carbides and nitrides that we checked for their high values were 4 to 9 times too high."}, "notes": ["The conductivity is a mean over directions, for the perfect lattice as it is at 0 K, whether or not that survives to this temperature.", "The force constants were fitted to the forces in 72 randomly displaced supercells, without the long-range forces of Born charges, which need a gap.", "The forces are those of the ferromagnetic state that was calculated, at 0 K. Heat that the spins carry is left out, and so is their scattering of phonons. That scattering would lower the lattice's part, above all where the spins are disordered.", "In r²SCAN the crystal has no gap, or one of under 0.1 eV. Heat that electrons carry, which is most of a good metal's, is left out, and so is their scattering of phonons. In our test, InAs, InSb and black phosphorus, whose calculated gaps are under 0.1 eV, came within 13% of their measured conductivities. Cu, TiC and θ-TaN came within 15% of the lattice's part in published calculations that have that scattering, but W was 4 times as high. Al was about 2 to 3.5 times as high as published even without it. TiN, HfN, TaC and NbC, which were checked for their high values, were 4 to 9 times as high as published lattice parts.", "The strongest bonds set the cubic forces' share, which says little of a loosely held atom.", "The carriers' medians are weighted by the heat that each mode carries, and that of the free path needn't be the product of the other two. These medians follow whichever modes still carry the heat, so more scattering can raise them.", "The carriers' speed along a direction is only its part that way, and the figures that name no direction are of the mean.", "Branches are counted from the lowest at each wavevector.", "The phonons' mesh has 475 wavevectors, and a listed mode's share of the heat is that of all its equivalent wavevectors together. The modes nearest Γ also stand for the longer waves that the mesh misses, so their shares, and those of the lowest frequencies, depend on the mesh.", "Tunnelling between branches is in the conductivity, and is left out of the shares of the heat and of the medians. Tunnelling isn't calculated again for any figure in grains, with one isotope or without four-phonon scattering.", "The grains' walls are taken to scatter every phonon.", "The heat capacity and the diffusivity too are the vibrations' alone.", "The supercells' electrons are smeared by 0.2 eV, which weakens any anomaly that comes from the Fermi surface.", "Wavevectors q are in the reciprocal axes of the conventional cell.", "The remaining notes are on the crystal's structure and ground state.", "r²SCAN can give a metal moments that are too large, or that the real one lacks, and can choose the wrong order."], "caution": "The crystal's structure or ground state is in some doubt; see the notes after the results.", "structure": {"cell": {"a": 8.782, "c": 2.696}, "sites": [["Mn", "4g", 0.1793, 0.6793, 0], ["Ga", "2c", 0, 0.5, 0.5], ["Ga", "8j", 0.0639, 0.2064, 0.5]], "relaxed_in": "r²SCAN", "starting_structure": "a measured one from the Crystallography Open Database"}, "values": {"conductivity_W_per_m_K": 5.2, "conductivity_by_axis_W_per_m_K": {"a": 3.2, "b": 3.2, "c": 9.1}, "isotopically_pure_conductivity_W_per_m_K": 5.2, "conductivity_in_100_nm_grains_W_per_m_K": 4.4, "lattice_thermal_diffusivity_mm2_per_s": 2.0, "isochoric_heat_capacity_MJ_per_m3_K": 2.64, "heat_carriers": {"median_free_path_nm": 8.6, "median_speed_km_per_s": 2.0, "median_lifetime_ps": 4.2, "percent_of_heat_capacity_that_carries_half_the_heat": 5.6}, "heat_carriers_along_the_best_direction": {"median_speed_km_per_s": 1.6, "median_lifetime_ps": 3.9, "percent_of_heat_capacity_that_carries_half_the_heat": 6.9}, "heat_carriers_along_the_worst_direction": {"median_speed_km_per_s": 1.7, "median_lifetime_ps": 6.1, "percent_of_heat_capacity_that_carries_half_the_heat": 0.59}, "frequency_below_which_heat_is_carried_cm-1": {"50%": 101, "90%": 171}, "percent_of_heat_by_frequency_cm-1": {"0 to 20": 4, "20 to 40": 12, "40 to 60": 13, "60 to 80": 10, "80 to 100": 10, "100 to 120": 15, "120 to 140": 13, "140 to 160": 9, "160 to 180": 6, "180 to 200": 4, "over 200": 4}, "percent_of_heat_by_branch": {"1": 12, "2": 11, "3": 15, "4": 2, "5": 3, "6": 3, "7 to 42": 54}, "modes_that_carry_the_most_heat": [{"branch": 3, "at": "q = (1/5, 0, 1/19)", "equivalent_wavevectors": 8, "frequency_cm-1": 46, "speed_km_per_s": 4.4, "lifetime_ps": 15, "percent_of_heat": 3.2}, {"branch": 3, "at": "q = (1/5, 0, 0)", "equivalent_wavevectors": 4, "frequency_cm-1": 38, "speed_km_per_s": 4.8, "lifetime_ps": 17, "percent_of_heat": 2.7}, {"branch": 1, "at": "q = (1/5, 0, 0)", "equivalent_wavevectors": 4, "frequency_cm-1": 20, "speed_km_per_s": 2.5, "lifetime_ps": 46, "percent_of_heat": 2.0}, {"branch": 1, "at": "q = (1/5, 0, 1/19)", "equivalent_wavevectors": 8, "frequency_cm-1": 27, "speed_km_per_s": 2.7, "lifetime_ps": 21, "percent_of_heat": 1.6}, {"branch": 3, "at": "q = (1/5, 1/5, 1/19)", "equivalent_wavevectors": 8, "frequency_cm-1": 59, "speed_km_per_s": 4.3, "lifetime_ps": 8.8, "percent_of_heat": 1.6}, {"branch": 2, "at": "q = (1/5, 0, 0)", "equivalent_wavevectors": 4, "frequency_cm-1": 23, "speed_km_per_s": 2.9, "lifetime_ps": 28, "percent_of_heat": 1.6}, {"branch": 3, "at": "q = (1/5, 0, 2/19)", "equivalent_wavevectors": 8, "frequency_cm-1": 69, "speed_km_per_s": 4.4, "lifetime_ps": 6.8, "percent_of_heat": 1.1}, {"branch": 3, "at": "q = (1/5, 1/5, 0)", "equivalent_wavevectors": 4, "frequency_cm-1": 53, "speed_km_per_s": 4.7, "lifetime_ps": 9.0, "percent_of_heat": 1.1}], "heat_capacity_weighted_anharmonic_linewidth_percent_of_frequency": 1.6, "cubic_forces_at_classical_thermal_displacements_percent_of_harmonic": 20, "four_phonon_percent_of_heat_carrying_phonons_scattering": 12, "tunnelling_percent_of_conductivity": 6}, "ground_state": {"method": "r²SCAN", "program": "dft", "energy_above_hull_meV_per_atom": 18, "magnetic_order": "ferromagnetic", "kind_of_order_is_decided_in_this_method": false}, "notes_on_the_results": {"notes": ["The conductivity would be 16% higher without four-phonon scattering, and 6% lower in the relaxation-time approximation.", "Our own correction for the longest sound waves, which phono3py's mesh samples poorly, gives 7% of the conductivity.", "A separate calculation of its harmonic spectrum, by frozen waves, found no imaginary mode at its own wavevectors.", "The remaining notes are on the crystal's structure and ground state.", "The magnetic order is undecided, since the lowest states are too close to rank with confidence."]}, "run_times": {"this_property": ["Drawing of randomly displaced supercells: 2 s on 4 vCPUs (AMD EPYC).", "r²SCAN single point, 76 runs (spin-polarised): from 42 s (42 atoms, 3×3×3 k-mesh) to 4.4 min (70 atoms, 48 k-points) on 16 vCPUs, summing to 2.0 h.", "phono3py and FourPhonon, phonon Boltzmann transport with three-phonon scattering and randomly sampled four-phonon processes, after a fit of force constants to given forces (14 atoms, 475 three-phonon q-points): 2.8 min on 16 vCPUs (AMD EPYC).", "Together these used 33 vCPU-hours."]}}